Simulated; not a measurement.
{"formula": "Zr3Co3Zn", "space_group": "Cmcm", "property": "magnetic ground state among collinear orders", "method": {"name": "r²SCAN", "program": "dft", "known_error": "On metals of V to Ni other than oxides and halides in our tests, it told rightly whether a magnet has a net moment or is an antiferromagnet in 82 of 96, made strong magnets' net moments 14% too large on average, and gave moments to 13 of 22 that have no magnetic order. Its competing phases and elements may have used any of our builds. Put on one zero, their energies agreed within 0.13 meV per atom in nine of ten, but about one magnetic run in fifty ended in another state."}, "notes": ["r²SCAN puts the magnetic metals Cr, Fe and Co too low in energy beside many of their compounds, so one that has been made can seem unstable, most of all where that element is among its competing phases."], "structure": {"cell": {"a": 4.01, "b": 9.072, "c": 12.137}, "sites": [["Zr", "4c", 0, 0.0159, 0.25], ["Zr", "8f", 0, 0.3016, 0.1043], ["Co", "4c", 0, 0.7452, 0.25], ["Co", "8f", 0, 0.4059, 0.5939], ["Zn", "4a", 0, 0, 0]], "relaxed_in": "r²SCAN", "starting_structure": "a calculated one from the Alexandria database"}, "values": {"magnetic_order": "none", "kind_of_order_is_decided_in_this_method": true, "net_moment_μB_per_formula_unit": 0.0}, "ground_state": {"method": "r²SCAN", "program": "dft", "energy_above_hull_meV_per_atom": 82}, "notes_on_the_results": {"notes": ["No lower state came from starting with parallel or opposed spins."]}}